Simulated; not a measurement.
{"formula": "Li2CdW2O8", "space_group": "P-1", "property": "refractive index and optical absorption", "method": {"name": "r²SCAN by independent particles, moved to HSE06's gap, without excitons, local fields, phonons or spin–orbit coupling", "program": "dft", "known_error": "In our tests on 54 crystals with direct gaps over 1.2 eV, it missed the refractive index measured below the gap by 3% on average, while Abbe numbers were about a quarter too high, and absorption near the edge was often only half the measured."}, "notes": ["If p, d or f levels of W form a band edge, spin–orbit coupling mixes them, which can brighten a weak or forbidden transition, though not one that parity forbids, and can shrink the spread between polarisations.", "The onsets share the error of HSE06's gap. In our tests on 35 oxides of early transition metals to which it gave over 4 eV, HSE06's gap was always wider than the measured one, mostly an edge of absorption, by 1.0 eV on average.", "Coordinates of k are in the reciprocal axes of the conventional cell.", "The remaining notes are on the crystal's structure and ground state.", "In a wide-gap oxide of Ti, V, Nb, Ta, Mo or W, the gap in r²SCAN is typically 0 to 15% below the measured edge of absorption, by our tests."], "values": {"refractive_index_at_long_wavelengths": 2.08, "electronic_permittivity": 4.34, "refractive_index_at_589_nm": 2.14, "refractive_index_at_589_nm_by_polarisation": {"at 36° from c": 2.06, "at 29° from a": 2.15, "at 59° from b": 2.2}, "birefringence_at_long_wavelengths": 0.119, "birefringence_at_589_nm": 0.133, "abbe_number": 29, "onset_of_direct_absorption_at_1_per_μm_eV": 5.03, "onset_above_band_gap_eV": 0.39, "onset_of_direct_absorption_at_10_per_μm_eV": 5.31, "direct_absorption_at_589_nm_per_μm": 0, "efficiency_of_an_ideal_solar_cell_0.5_μm_thick_by_direct_absorption_percent": 0.0}, "structure": {"cell": {"a": 4.997, "b": 5.776, "c": 6.078, "alpha": 109.8, "beta": 91.04, "gamma": 114.95}, "sites": [["Li", "2i", 0.468, 0.9174, 0.2628], ["Cd", "1a", 0, 0, 0], ["W", "2i", 0.2338, 0.4674, 0.6613], ["O", "2i", 0.0223, 0.7454, 0.2114], ["O", "2i", 0.0578, 0.7187, 0.6574], ["O", "2i", 0.4528, 0.2814, 0.5375], ["O", "2i", 0.4997, 0.7425, 0.9238]], "relaxed_in": "r²SCAN", "starting_structure": "a calculated one from the Open Quantum Materials Database"}, "ground_state": {"method": "r²SCAN", "program": "dft", "energy_above_hull_meV_per_atom": 6, "magnetic_order": "none"}, "notes_on_the_results": {"notes": ["Every transition is moved up by 1.07 eV, which makes the least direct gap 4.87 eV, as in HSE06. The band gap in HSE06 is 4.64 eV, and without phonons nothing is absorbed between the two.", "The transition across r²SCAN's least direct gap, at a point near k = (0.4, −0.64, 0.23), is weak: its Kane energy 2|p|²/m is 0.12 eV, as a mean over polarisations. The first transition at that point whose mean Kane energy is 1 eV or more lies 1.65 eV higher.", "Some polarisation reaches 1 per μm at 4.90 eV, and at 5.17 eV all of them do, a spread of 0.27 eV. The first polarisation lies at 58° from a and the last at 21° from a, 74° apart.", "Up to 12 eV, the mean ε₂, smoothed by 0.1 eV, has peaks of 7.5 at 6.6 eV and 4.5 at 11.0 eV."]}, "run_times": {"this_property": ["HSE06 single point with band energies (13 atoms, 48 k-points, bands at 8 k-points): 23 s on 16 vCPUs (Intel Xeon).", "r²SCAN single point with independent-particle optics (13 atoms, 120 k-points, 60-point k-mesh for the optics, 96 bands, k·p interpolation between the k-points): 78 s on 4 vCPUs (Intel Xeon).", "r²SCAN single point with independent-particle optics (13 atoms, 120 k-points, 1 k-point for the optics, 32 empty bands): 46 s on 4 vCPUs (Intel Xeon).", "Together these used 14 vCPU-minutes."]}}